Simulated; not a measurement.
{"formula": "Na2FeRhO4", "space_group": "P2/m", "property": "altermagnetism and spin splitting", "method": {"name": "r²SCAN+U (U = 2.5 eV on Fe)", "program": "dft", "known_error": "Its classing of a given order agreed with a second analysis for all 137 antiferromagnets in our tests, so it is as sure as the calculated order and structure."}, "notes": ["The remaining notes are on the crystal's structure and ground state.", "In our tests on oxides, the gap in r²SCAN with a U missed measured ones by 0.5 eV on average, and was about as often too wide as too narrow.", "r²SCAN+U can choose the wrong magnetic order, or give one to a crystal that really has none."], "values": {"is_altermagnet": false, "largest_spin_moment_within_a_sphere_μB": 4.0}, "structure": {"cell": {"a": 5.263, "b": 3.068, "c": 5.566, "beta": 108.58}, "sites": [["Na", "1a", 0, 0, 0], ["Na", "1e", 0.5, 0.5, 0], ["Fe", "1f", 0, 0.5, 0.5], ["Rh", "1g", 0.5, 0, 0.5], ["O", "2m", 0.2312, 0, 0.7057], ["O", "2n", 0.2634, 0.5, 0.2973]], "relaxed_in": "r²SCAN+U (U = 2.5 eV on Fe)", "starting_structure": "a calculated one from the Alexandria database"}, "ground_state": {"method": "r²SCAN+U", "program": "dft", "energy_above_hull_meV_per_atom": 0, "magnetic_order": "antiferromagnetic"}, "notes_on_the_results": {"notes": ["In the calculated order, spins are parallel out to 5.26 Å, and opposed in all of the Fe–Fe pairs at 5.57 Å and in none at 6.09 Å. The real crystal's pattern can be another.", "It isn't an altermagnet, since a translation takes one spin's atoms to the other's, which makes the two spins' bands the same at every k-point. None of the orders that were searched is one."]}}